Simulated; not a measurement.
{"guest": "Hf", "face": "Al(111)", "about": "Hf in place of Al, from the face inwards. That bears on whether it gathers at the face of a growing film of Al, or is buried in it.", "method": "Plane-wave PAW DFT in VASP 6.6.1, with its usual datasets at 450 eV. rev-vdW-DF2 made the structures, from the proposals of the learned potential PET-MAD. RPBE, BEEF-vdW and r²SCAN+rVV10 are single points on those, with all lengths scaled to each one's own lattice. The face is an ideal one, in a small cell with no other defect, and energies are electronic unless they say otherwise. The slab is Al42, 11.7 Å thick with its lowest 14 atoms held, in a cell of 0.49 nm² by 25.2 Å. Its k-mesh is 3×3 for structures and 7×7 for energies, which are extrapolated from a Gaussian smearing of 0.2 eV, and have a dipole correction. The slab's runs have no spin, and each state was tested for a magnet from one start in rev-vdW-DF2. Against rev-vdW-DF2's, lengths are +0.6% in RPBE, -0.4% in BEEF-vdW, -1.3% in r²SCAN+rVV10. The guest is counted from solid Hf, and the atom that it replaces from solid Al.", "search": "One Al atom was replaced in each of 3 of its planes. At each site, PET-MAD relaxed 32 starts up to 1.5 Å off the site, and DFT the lowest one or two that stayed within 2.4 Å of it and left the other atoms on theirs. Any structure in which whole planes of the film had slid was set aside, even if lower, since these values are for the unfaulted film. The guest may be lower between the atoms, on top of the face, or where a neighbour has filled the site, none of which is sought here, and nor is any barrier.", "known_errors": ["Our check against measurements, mostly quoted ones, had only lone atoms in pure metals, with no halogen and only two on a lattice site. It added the interstitials' zero-point energies. For the deepest H's energy against the enthalpy of solution in the bulk, in 14 cases (H), rev-vdW-DF2 was off by a mean 0.11 eV (24% of their mean size), and by 21% in the changes between them, which met our mark. The first figure is 42% in RPBE, 52% in BEEF-vdW and 23% in r²SCAN+rVV10. For the face's state against the deepest, beside the enthalpy of segregation, in 15 cases (C, S, Si and H), rev-vdW-DF2 was off by a mean 0.29 eV (23% of their mean size), and by 56% in the changes between them, which missed our mark. The first figure is 25% in RPBE, 25% in BEEF-vdW and 30% in r²SCAN+rVV10. Those on a lattice site were off by 0.70 eV (50%) and 0.75 eV (79%), against measurements that we had marked beforehand as weak.", "In random samples, the differences between a case's states and tops moved by a mean 0.01 eV (1% of their mean size) and at most 0.10 eV, in 174 cases, with two more k-points each way in rev-vdW-DF2. Lone atoms' formation energies then moved by a mean 0.01 eV (1% of their mean size) and at most 0.14 eV, in 171 cases. The Bader charges' grid wasn't tested.", "Our DFT code, a second code with its own datasets, differed on the energies between states and tops by a mean 0.02 eV (1% of their mean size) and at most 0.14 eV, in 122 cases, and in r²SCAN+rVV10 by a mean 0.02 eV (1% of their mean size) and at most 0.15 eV, in 122 cases. It didn't repeat the formation energies.", "On lattice sites, a larger slab moved those differences in rev-vdW-DF2 by a mean 0.11 eV (13% of their mean size) and at most 0.53 eV, in 18 cases, and the formation energies by a mean 0.09 eV (5% of their mean size) and at most 0.59 eV, in 20 cases.", "Between the atoms, a larger slab moved those differences in rev-vdW-DF2 by a mean 0.08 eV (4% of their mean size) and at most 0.37 eV, in 9 cases, and the formation energies by a mean 0.05 eV (4% of their mean size) and at most 0.20 eV, in 9 cases.", "With three times the starts, on the same potential, 1 of 119 states and 1 of 15 tops were new or over 0.05 eV lower."], "sites": [{"site_under_the_outermost_atoms_Å": 0.0, "the_guest_lies": "in the site", "formation_energy_eV": {"rev-vdW-DF2": -0.49, "RPBE": -0.55, "BEEF-vdW": -0.53, "r²SCAN+rVV10": -0.58, "range": "0.09 eV, 17% of their mean size", "signs": "agree"}, "energy_over_that_at_4.7_Å_eV": {"rev-vdW-DF2": 0.65, "RPBE": 0.52, "BEEF-vdW": 0.56, "r²SCAN+rVV10": 0.57, "range": "0.13 eV, 23% of their mean size", "signs": "agree"}, "in_rev-vdW-DF2": {"move_off_the_site_Å": 0.04, "height_over_the_clean_face's_outermost_atoms_Å": -0.04, "nearest_neighbours_Å": {"Al": [2.85, 2.85, 2.85, 2.86, 2.86, 2.86, 2.87, 2.87, 2.87]}, "bader_charge_e": 0.62, "largest_move_of_a_film_atom_Å": 0.05, "it_and_its_neighbours_Å": "Hf 0.00 0.00 -0.04; Al -2.16 1.86 -0.03; Al -0.53 -2.80 -0.03; Al 2.69 0.94 -0.03; Al 1.07 1.24 -2.38; Al 0.54 -1.54 -2.38; Al -1.61 0.31 -2.38; Al 2.18 -1.85 -0.02; Al 0.51 2.82 -0.03; Al -2.70 -0.96 -0.03"}}, {"site_under_the_outermost_atoms_Å": 2.4, "the_guest_lies": "in the site", "formation_energy_eV": {"rev-vdW-DF2": -0.91, "RPBE": -0.84, "BEEF-vdW": -0.87, "r²SCAN+rVV10": -0.93, "range": "0.09 eV, 10% of their mean size", "signs": "agree"}, "energy_over_that_at_4.7_Å_eV": {"rev-vdW-DF2": 0.23, "RPBE": 0.22, "BEEF-vdW": 0.21, "r²SCAN+rVV10": 0.22, "range": "0.02 eV, 9% of their mean size", "signs": "agree"}, "in_rev-vdW-DF2": {"move_off_the_site_Å": 0.04, "height_over_the_clean_face's_outermost_atoms_Å": -2.35, "nearest_neighbours_Å": {"Al": [2.86, 2.86, 2.87, 2.87, 2.87, 2.87, 2.91, 2.91, 2.91, 2.95, 2.95, 2.95]}, "bader_charge_e": 0.59, "largest_move_of_a_film_atom_Å": 0.1, "it_and_its_neighbours_Å": "Hf 0.00 0.00 -2.35; Al 2.16 -1.87 -2.41; Al 0.54 2.81 -2.41; Al -2.71 -0.94 -2.41; Al -0.55 -2.82 -2.36; Al -2.16 1.89 -2.36; Al 2.72 0.93 -2.36; Al -1.63 0.33 -4.74; Al 1.11 1.24 -4.74; Al 0.52 -1.58 -4.74; Al 1.63 -0.31 0.09; Al -1.08 -1.26 0.09; Al -0.55 1.56 0.09"}}, {"site_under_the_outermost_atoms_Å": 4.7, "the_guest_lies": "in the site", "formation_energy_eV": {"rev-vdW-DF2": -1.14, "RPBE": -1.07, "BEEF-vdW": -1.08, "r²SCAN+rVV10": -1.15, "range": "0.08 eV, 7% of their mean size", "signs": "agree"}, "in_rev-vdW-DF2": {"move_off_the_site_Å": 0.06, "height_over_the_clean_face's_outermost_atoms_Å": -4.76, "nearest_neighbours_Å": {"Al": [2.87, 2.87, 2.87, 2.88, 2.88, 2.88, 2.88, 2.88, 2.89, 2.89, 2.89, 2.89]}, "bader_charge_e": 0.58, "largest_move_of_a_film_atom_Å": 0.05, "it_and_its_neighbours_Å": "Hf 0.00 0.00 -4.76; Al -0.54 -2.82 -4.69; Al 2.71 0.94 -4.69; Al -2.17 1.88 -4.69; Al -2.72 -0.93 -4.73; Al 0.55 2.82 -4.73; Al 2.17 -1.89 -4.73; Al -0.51 1.55 -2.38; Al -1.09 -1.22 -2.38; Al 1.60 -0.34 -2.38; Al 1.10 1.25 -7.12; Al 0.53 -1.57 -7.12; Al -1.63 0.33 -7.12"}}], "run_times": ["rev-vdW-DF2 single points on a crystal at several volumes in VASP, 2 runs (1 to 2 atoms): 280 to 364 s each on 16 vCPUs (AMD EPYC, Intel Xeon).", "RPBE single points on a crystal at several volumes in VASP, 2 runs (1 to 2 atoms): 19 to 37 s each on 16 vCPUs (AMD EPYC).", "BEEF-vdW single points on a crystal at several volumes in VASP, 2 runs (1 to 2 atoms): 347 to 448 s each on 16 vCPUs (AMD EPYC).", "r²SCAN+rVV10 single points on a crystal at several volumes in VASP, 2 runs (1 to 2 atoms): 100 to 334 s each on 16 vCPUs (AMD EPYC, Intel Xeon).", "a search with the learned potential PET-MAD, 4 runs (42 atoms): 35 to 94 s each on 16 vCPUs (AMD EPYC, Intel Xeon).", "rev-vdW-DF2 relaxation of a slab in VASP, with the learned potential PET-MAD choosing the steps, 5 runs (42 atoms): 177 to 358 s each on 16 vCPUs (AMD EPYC, Intel Xeon).", "rev-vdW-DF2 single point on a slab in VASP, with Bader's charges by critic2, 4 runs (42 atoms): 251 to 492 s each on 16 vCPUs (AMD EPYC, Intel Xeon).", "RPBE, BEEF-vdW and r²SCAN+rVV10 single points on a slab in VASP, 4 runs (42 atoms): 1,180 to 2,066 s each on 16 vCPUs (AMD EPYC, Intel Xeon).", "rev-vdW-DF2 test for spin in VASP, 4 runs (42 atoms): 320 to 737 s each on 16 vCPUs (AMD EPYC)."]}